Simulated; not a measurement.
{"formula": "Cu2In2TeS3", "space_group": "C2", "property": "point defect", "of": {"defect": "Te vacancy"}, "method": {"name": "HSE06 supercell at one k-point, with the atoms held where r²SCAN left them after a search in PBEsol, and corrected for its size", "program": "VASP 6.6.1, with our DFT code for the band gap and the permittivities, our DFT code for the step to the valence-band top, and pydefect 0.10.1 for the correction", "known_error": "Seven anion vacancies' levels were 0.5 eV from measured ones on average. Any check of this hybrid's levels against measurement, here or in the notes, used r²SCAN's step from the supercell's highest filled level to the valence-band top. None was repeated with the hybrid's own step, which is used here. That step is calculated in our DFT code, and is taken to be the same in VASP."}, "notes": ["Charges from +2 to −2 were calculated, in a supercell of 48 atoms whose images lie 10.7 Å apart. There, at one mean-value k-point, away from Γ, VASP relaxed 13 defect structures with PBEsol, and then, with r²SCAN, the best at each charge that the defect held. A relaxation stops, often at its first step in the second functional, once it is predicted to gain under 4 meV more in the first or 8 meV in the second, and that gain is counted. One that runs out of steps may have up to 50 meV left. The size correction (after Kumagai and Oba) uses a static permittivity of 11.4 to 12.5 by axis, from our DFT code's perturbation theory with r²SCAN. That functional gives this crystal a direct gap of only 0.34 eV, so the permittivity is a rough one, from a coarse k-mesh that avoids the points of high symmetry.", "The remaining notes are on the crystal's structure and ground state.", "r²SCAN puts Cu's and Ag's filled d levels too high, so such a compound's gap is typically 0.6 to 1.1 eV too narrow, and can close."], "structure": {"cell": {"a": 12.778, "b": 5.715, "c": 5.678, "beta": 116.22}, "sites": [["Cu", "4c", 0.1382, 0, 0.415], ["In", "4c", 0.1297, 0.4597, 0.8648], ["Te", "2a", 0, 0.7695, 0], ["S", "2b", 0, 0.1974, 0.5], ["S", "4c", 0.2498, 0.7282, 0.7255]], "relaxed_in": "r²SCAN", "starting_structure": "a calculated one from the Open Quantum Materials Database"}, "values": {"host_band_gap_eV": 1.04, "stable_charges": [0], "transition_levels": []}, "ground_state": {"method": "r²SCAN", "program": "our DFT code", "energy_above_hull_meV_per_atom": 29, "magnetic_order": "none"}, "notes_on_the_results": {"notes": ["VASP then ran HSE06 on four of the defect's structures and on the perfect cell, with the atoms held. Those are the states that were stable in r²SCAN or might become so, and the hybrid hasn't tested any other charge. The valence-band top is the perfect cell's highest level, moved by HSE06's own step from its k-point to the true top, and the gap of 1.0 eV is HSE06's by our DFT code. These values leave out spin–orbit coupling, which narrows the ground state's gap by 0.02 eV. The step from the perfect cell's highest filled level to the valence-band top is 0.14 eV, by two HSE06 runs in our DFT code on r²SCAN's structures: the perfect supercell at its one k-point, and the crystal's own cell on a k-mesh. Having only one k-point shifts that level, usually downwards through the exact exchange, and counting the step from it cancels that error.", "The defect is neutral at every Fermi level, with no level found in the gap. No positive state was found to be stable in the gap (though the crossing (+2/0) lies only 0.03 eV inside the valence band). No negative state was found to be stable in the gap (though the crossing (0/−1) lies only 0.38 eV inside the conduction band).", "Counting from the valence-band top, the study from r²SCAN's energies, in the same gap, has (+2/0) at 0.02 eV.", "At a charge of 0, its 2 nearest Cu (at first 2.59 Å away) move about 0.35 Å outwards, and its 2 nearest In (at first 2.76 Å away) move about 0.55 Å inwards."]}, "run_times": {"this_property": ["Our DFT code, r²SCAN single point (8 atoms, 48 k-points): 7 s on 4 vCPUs (Intel Xeon 6975P-C).", "Our DFT code, HSE06 single point (8 atoms, 75 k-points): 71 s on 16 vCPUs (AMD EPYC).", "Our DFT code, r²SCAN single point with band energies (8 atoms, 5×5×5 k-mesh, bands at 4 k-points): 12 s on 4 vCPUs (AMD EPYC).", "Our DFT code, r²SCAN DFPT permittivity and Born charges with their ground state (8 atoms, 48 k-points): 5.6 min on 4 vCPUs (Intel Xeon 6975P-C).", "Our DFT code, r²SCAN DFPT Γ-point phonons with their ground state (8 atoms, 48 k-points): 58 min on 4 vCPUs (Intel Xeon 6975P-C).", "pydefect, finite-size charge corrections, 17 runs: 2 to 4 s each on 4 vCPUs, summing to 39 s.", "Our DFT code, HSE06 single point of the perfect supercell for the step to the valence-band top (48 atoms, 1 k-point): 52 s on 16 vCPUs (Intel Xeon).", "Our DFT code, HSE06 single point with band edges for the step to the valence-band top (8 atoms, 125 k-points): 72 s on 16 vCPUs (Intel Xeon).", "Its runs, timed or not, include those on the perfect crystal, and the semilocal search for the defect's structures."]}}